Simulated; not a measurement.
{"formula": "KNaNp2Br8", "space_group": "P-1", "property": "magnetic ground state among collinear orders", "method": {"name": "r²SCAN+rVV10", "program": "dft", "known_error": "On compounds of Ce, Yb and the actinides in our tests, it told rightly whether a magnet has a net moment or is an antiferromagnet in 29 of 41, and gave moments to 30 of 43 that have no magnetic order."}, "notes": ["The moments are spins alone, and a site's is that within a sphere whose radius is about 0.4 of its atom's shortest bond.", "The values with spin–orbit coupling rest on a further run, with no atom moved and the spins started along c. All the others leave it out. A small change in an actinide's spin doesn't show that the coupling matters little.", "A partly filled 5f shell has several states in r²SCAN, and a calculation can end in one that is up to 0.1 eV per atom above the lowest, with another gap and another ranking of the magnetic orders.", "The moments on neptunium are the spins alone, without the orbital moment, which opposes the spin and is usually as large or larger. The real moments on neptunium, and their order, may be quite different, or they may vanish.", "r²SCAN puts the filled 5f levels of neptunium too high and the empty ones too low, so the real gap may be much wider than r²SCAN's, as it was by 1.5 to 2 eV in our tests of three dioxides.", "With spin–orbit coupling a gap in r²SCAN+rVV10 is usually too narrow, so it needn't be nearer the real one than the gap without."], "caution": "Some of these results are doubtful; see the notes after them.", "structure": {"cell": {"a": 6.728, "b": 7.086, "c": 8.892, "alpha": 90.55, "beta": 91.23, "gamma": 92.41}, "sites": [["K", "1a", 0, 0, 0], ["Na", "1b", 0, 0, 0.5], ["Np", "2i", 0.4999, 0.5, 0.2552], ["Br", "2i", 0.2573, 0.1638, 0.2748], ["Br", "2i", 0.2622, 0.1593, 0.7363], ["Br", "2i", 0.2584, 0.6475, 0.4976], ["Br", "2i", 0.2645, 0.6315, 0.9971]], "relaxed_in": "r²SCAN+rVV10", "starting_structure": "a calculated one from the Alexandria database"}, "values": {"magnetic_order": "ferromagnetic", "kind_of_order_is_decided_in_this_method": false, "net_moment_μB_per_formula_unit": 8.0, "magnetisation_T": 0.22, "site_moments_μB": {"Np": 3.74}, "with_spin_orbit": {"sizes_of_spin_moments_μB": {"Np": 3.61}, "net_spin_moment_μB_per_formula_unit": 7.76}, "without_it_on_the_same_k_points": {"sizes_of_spin_moments_μB": {"Np": 3.74}, "net_spin_moment_μB_per_formula_unit": 8.0}, "list_of_orders": [{"order": "parallel spins", "energy_meV_per_magnetic_atom": 0}, {"order": "spins opposed in none of the Np–Np pairs at 4.35 Å, none at 4.54 Å, none at 6.73 Å and all at 7.09 Å", "energy_meV_per_magnetic_atom": 0.0}, {"order": "spins opposed in none of the Np–Np pairs at 4.35 Å, none at 4.54 Å, all at 6.73 Å and none at 7.09 Å", "energy_meV_per_magnetic_atom": 0.0}, {"order": "spins opposed in none of the Np–Np pairs at 4.35 Å, none at 4.54 Å, all at 6.73 Å and all at 7.09 Å", "energy_meV_per_magnetic_atom": 0.1}, {"order": "spins opposed in all of the Np–Np pairs at 4.35 Å, none at 4.54 Å, none at 6.73 Å and none at 7.09 Å", "energy_meV_per_magnetic_atom": 1.0}]}, "ground_state": {"method": "r²SCAN+rVV10", "program": "dft", "energy_above_hull_meV_per_atom": 88}, "notes_on_the_results": {"notes": ["By their coarse meshes of k-points, the list's energies can be several meV off.", "The magnetic order is undecided, since the lowest states are too close to rank with confidence. One of them has opposed spins and no net moment, and the values are for another.", "This is the lowest state found from 16 collinear starts. The list's distances and energies, per Np, are from rougher runs with fewer k-points, on the structure relaxed from parallel spins. With the full k-points, and relaxed only where that promised a gain, the best other state lies 0.1 meV per Np higher. The gap depends on the order: in r²SCAN+rVV10 and on the same k-points, another state, with opposed spins and no net moment, has a gap that is 0.06 eV wider. In the rougher runs, an opposed order at +1.7 meV per Np has a gap in r²SCAN+rVV10 that is 0.18 eV wider than parallel spins'. The list leaves out further states, from +0.8 up."]}}